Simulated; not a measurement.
{"material": "amorphous Al₄₂Mg₂₄Hf₂₂Y₁₂ oxide", "family": "amorphous high-κ oxides", "design": {"base": "Al", "second": "Y", "second_percent": 12, "third": "Mg", "third_percent": 24, "fourth": "Hf", "fourth_percent": 22, "nitrogen": 0}, "nominal_atomic_percent": {"Al": 16.87, "Hf": 8.84, "Mg": 9.64, "O": 59.84, "Y": 4.82}, "method": "One cell of this glass, which learned potentials quenched from the melt and DFT then relaxed. One cell's values scatter about the glass's. Springs kept the hot anions from pairing. So fast a quench leaves more disorder than a real glass has, and the composition may really crystallise or unmix. VASP then calculated the cells in r²SCAN+rVV10 at one k-point, without spin. A learned potential proposes how the ions follow a strain or a field, and directions in which it slides are pinned. That can leave one cell's modulus a fifth too high. The moduli are Voigt's averages, an upper bound. Neighbours are counted within 1.32 times the cation's usual distance to its three nearest anions, and their means are over the cations. The mean bond length averages each kind of bond's median. The formation energy is from the elements' crystals and molecules, with no correction. The electrons' responses are plain r²SCAN's. The spectrum is of independent electrons on a finer mesh, with the empty bands raised by HSE06's shift. Tauc's line is fitted where α is 30,000 to 200,000 per cm, and no gap is given where it ends well below the cells' lowest transitions. The index is at 633 nm, from ε∞ in a finite field, with that spectrum's dispersion.", "check_against_measurements": {"summary": "Against measurements on dense films and bulk glasses of oxides and oxynitrides, this method's mean error, and its root-mean-square error in a change, were: density 1% low and 5% (45 cases); Young's modulus 18% low and 21% (29 cases); index 1% high and 3% (34 cases); dielectric constant κ 3% low and 37% (76 cases); Tauc gap 13% low and 23% (31 cases, and 1 with no value). Over amorphous materials of all sorts, they were 1% high and 2% for 50 bond lengths, and 1% high and 13% for 53 coordination numbers. No formation energy or thermal conductivity was compared.", "properties": {"density": {"bar": "met", "least_change_taken_as_resolved": "12%"}, "Young's modulus": {"bar": "missed, with an error in a change of 21% (23% among films), against a bar of 11% and 64% for predicting no change", "least_change_taken_as_resolved": "26%"}, "refractive index": {"bar": "missed, with an error in a change of 4.1% among films, against a bar of 3.5% and 19% for predicting no change", "least_change_taken_as_resolved": "7%"}, "dielectric constant κ": {"bar": "missed, with an error in a change of 37% (45% among films), against a bar of 15% and 90% for predicting no change", "least_change_taken_as_resolved": "57%"}, "Tauc gap": {"bar": "missed, with an error in a change of 23%, against a bar of 9% and 39% for predicting no change", "least_change_taken_as_resolved": "26%"}, "mean bond length": {"bar": "missed, with an error in a change of 2.7% among films, against a bar of 2% and 22% for predicting no change", "least_change_taken_as_resolved": "4%"}, "mean coordination number": {"bar": "missed, with an error in a change of 13% (15% among films), against a bar of 10% and 69% for predicting no change", "least_change_taken_as_resolved": "17%"}}}, "atoms_in_the_cell": {"Al": 17, "Hf": 9, "Mg": 10, "O": 61, "Y": 5}, "density_g_per_cm3": 5.109, "youngs_modulus_gpa": 138.616, "mean_coordination": 5.22, "mean_bond_length_angstrom": 2.009, "formation_energy_ev_per_atom": -3.389, "static_dielectric_constant": 12.746, "refractive_index": 1.818, "tauc_gap_ev": 5.923, "bulk_modulus_gpa": 102.225, "shear_modulus_gpa": 54.402, "electronic_dielectric_constant": 3.236, "hse06_gap_between_levels_at_gamma_ev": 5.54, "failures": [], "structure_from_the_learned_potential": {"cubic_cell_side_angstrom": 10.681, "positions_angstrom": {"Al": [[1.315, 3.153, 3.072], [2.449, 2.334, 9.02], [8.586, 9.493, 8.638], [7.885, 3.048, 10.05], [4.106, 3.406, 4.349], [8.02, 10.429, 4.536], [10.166, 9.345, 0.344], [0.515, 7.821, 8.51], [4.629, 5.92, 6.101], [5.58, 2.733, 8.723], [4.217, 7.728, 3.89], [4.002, 1.02, 6.662], [6.086, 5.233, 2.881], [10.072, 1.301, 10.302], [9.269, 3.428, 1.653], [7.105, 7.278, 4.881], [4.011, 5.805, 1.234]], "Hf": [[7.673, 5.574, 7.597], [10.374, 0.029, 3.049], [2.848, 8.486, 6.743], [0.721, 7.551, 2.428], [2.714, 0.072, 3.916], [8.795, 6.334, 10.602], [2.273, 10.66, 0.252], [10.533, 3.938, 8.019], [6.014, 8.017, 10.398]], "Mg": [[7.728, 8.708, 2.268], [6.152, 10.326, 7.599], [7.245, 0.724, 0.987], [1.661, 5.858, 5.425], [4.828, 10.283, 1.798], [1.141, 5.006, 0.474], [10.082, 8.13, 5.778], [1.562, 2.946, 5.916], [6.952, 2.24, 3.492], [2.666, 7.813, 10.58]], "O": [[9.692, 8.853, 1.99], [2.404, 6.745, 1.73], [8.349, 0.29, 2.838], [1.168, 8.86, 0.504], [3.821, 6.798, 7.407], [6.836, 9.058, 8.896], [0.202, 0.434, 1.061], [10.534, 2.2, 6.754], [0.81, 4.146, 4.436], [8.577, 3.432, 3.225], [2.496, 1.675, 7.346], [9.334, 2.479, 9.086], [8.337, 6.955, 6.11], [6.327, 2.131, 10.247], [3.061, 3.326, 2.931], [8.943, 4.27, 6.504], [4.003, 3.423, 8.712], [3.862, 9.392, 0.206], [8.396, 4.398, 0.436], [3.552, 4.706, 5.39], [1.999, 10.152, 5.745], [1.43, 4.604, 7.039], [9.492, 5.474, 8.798], [0.998, 7.336, 6.797], [3.05, 4.567, 0.406], [3.036, 0.669, 1.968], [7.454, 6.053, 3.656], [8.093, 0.1, 7.503], [10.68, 6.872, 4.196], [7.373, 7.224, 1.016], [1.023, 1.473, 3.727], [5.494, 4.654, 1.332], [4.367, 6.787, 10.41], [1.885, 9.102, 8.46], [6.069, 5.162, 6.62], [10.001, 9.011, 7.635], [9.723, 10.044, 4.93], [8.762, 2.002, 0.731], [5.381, 7.272, 5.186], [5.537, 1.545, 7.437], [1.396, 6.603, 9.556], [5.774, 1.371, 2.162], [4.201, 9.434, 3.484], [7.322, 8.863, 4.198], [5.735, 3.78, 3.873], [7.119, 6.528, 9.279], [10.345, 6.21, 1.28], [4.371, 9.957, 6.84], [7.282, 1.2, 5.115], [1.281, 3.643, 9.44], [1.286, 9.454, 3.201], [3.404, 1.469, 10.195], [0.345, 3.514, 1.653], [9.678, 8.058, 9.82], [2.822, 7.436, 4.893], [7.118, 3.646, 8.469], [3.731, 1.723, 5.014], [4.812, 6.548, 2.731], [9.116, 10.461, 10.068], [0.973, 0.978, 9.424], [6.476, 9.577, 1.019]], "Y": [[0.587, 0.189, 7.286], [8.13, 2.123, 6.87], [9.349, 5.055, 4.485], [4.375, 2.736, 1.111], [2.992, 5.314, 8.832]]}}, "structure_relaxed_by_dft": {"cubic_cell_side_angstrom": 10.661, "positions_angstrom": {"Al": [[1.316, 3.148, 3.063], [2.437, 2.317, 8.997], [8.567, 9.473, 8.623], [7.867, 3.035, 10.032], [4.103, 3.401, 4.342], [8.011, 10.422, 4.539], [10.15, 9.329, 0.353], [0.507, 7.795, 8.504], [4.619, 5.909, 6.088], [5.567, 2.724, 8.709], [4.21, 7.711, 3.878], [3.992, 1.022, 6.646], [6.088, 5.231, 2.866], [10.058, 1.3, 10.28], [9.255, 3.42, 1.646], [7.093, 7.271, 4.879], [4.009, 5.778, 1.229]], "Hf": [[7.653, 5.574, 7.591], [10.363, 0.029, 3.052], [2.83, 8.471, 6.731], [0.726, 7.539, 2.432], [2.723, 0.074, 3.903], [8.768, 6.326, 10.593], [2.27, 10.623, 0.226], [10.502, 3.931, 8.0], [5.985, 8.009, 10.383]], "Mg": [[7.715, 8.694, 2.27], [6.148, 10.304, 7.572], [7.23, 0.725, 0.995], [1.656, 5.848, 5.413], [4.823, 10.268, 1.79], [1.138, 5.001, 0.47], [10.062, 8.114, 5.768], [1.552, 2.951, 5.907], [6.93, 2.243, 3.486], [2.66, 7.782, 10.567]], "O": [[9.676, 8.837, 2.0], [2.405, 6.721, 1.736], [8.34, 0.294, 2.835], [1.168, 8.828, 0.521], [3.817, 6.793, 7.393], [6.822, 9.058, 8.891], [0.213, 0.426, 1.057], [10.507, 2.201, 6.728], [0.807, 4.143, 4.423], [8.557, 3.428, 3.216], [2.483, 1.677, 7.317], [9.31, 2.47, 9.062], [8.312, 6.951, 6.116], [6.317, 2.106, 10.222], [3.059, 3.323, 2.927], [8.922, 4.267, 6.498], [3.99, 3.408, 8.69], [3.873, 9.353, 0.192], [8.384, 4.386, 0.429], [3.537, 4.701, 5.379], [1.99, 10.13, 5.727], [1.415, 4.606, 7.022], [9.471, 5.48, 8.784], [1.0, 7.327, 6.786], [3.038, 4.544, 0.404], [3.028, 0.66, 1.947], [7.449, 6.053, 3.65], [8.09, 0.091, 7.465], [10.655, 6.862, 4.201], [7.344, 7.208, 1.028], [1.027, 1.473, 3.717], [5.489, 4.631, 1.328], [4.356, 6.755, 10.385], [1.877, 9.084, 8.462], [6.051, 5.146, 6.615], [9.972, 8.975, 7.621], [9.718, 10.044, 4.939], [8.749, 1.993, 0.728], [5.371, 7.255, 5.172], [5.534, 1.545, 7.415], [1.386, 6.578, 9.551], [5.761, 1.37, 2.165], [4.199, 9.415, 3.474], [7.32, 8.854, 4.204], [5.732, 3.791, 3.876], [7.095, 6.537, 9.268], [10.318, 6.195, 1.288], [4.359, 9.94, 6.831], [7.258, 1.211, 5.102], [1.272, 3.625, 9.417], [1.288, 9.433, 3.204], [3.417, 1.44, 10.149], [0.347, 3.501, 1.642], [9.659, 8.045, 9.814], [2.813, 7.422, 4.878], [7.099, 3.654, 8.471], [3.74, 1.712, 4.994], [4.812, 6.54, 2.713], [9.113, 10.441, 10.04], [0.973, 0.98, 9.398], [6.472, 9.564, 1.018]], "Y": [[0.556, 0.186, 7.247], [8.096, 2.132, 6.851], [9.335, 5.044, 4.475], [4.357, 2.72, 1.098], [2.989, 5.3, 8.813]]}}, "run_times": ["melt and quench on the learned potential PET-MAD-S 1.6, 6 runs (100 to 102 atoms): 4,485 to 7,613 s each on 4 vCPUs (AMD EPYC).", "r²SCAN+rVV10 relaxation in VASP, 6 runs (100 to 102 atoms): 205 to 399 s each on 16 vCPUs (AMD EPYC, Intel Xeon).", "r²SCAN response to a field in VASP, 4 runs (100 to 102 atoms): 962 to 1,558 s each on 16 vCPUs (AMD EPYC).", "r²SCAN+rVV10 force constants in VASP, 4 runs (100 to 102 atoms): 460 to 736 s each on 16 vCPUs (AMD EPYC, Intel Xeon).", "r²SCAN+rVV10 elastic constants in VASP, 6 runs (100 to 102 atoms): 675 to 1,078 s each on 16 vCPUs (AMD EPYC, Intel Xeon).", "HSE06 levels in VASP, 4 runs (100 to 102 atoms): 120 to 237 s each on 16 vCPUs (AMD EPYC, Intel Xeon).", "r²SCAN optical spectrum in VASP, 4 runs (100 to 102 atoms): 388 to 917 s each on 16 vCPUs (AMD EPYC, Intel Xeon)."]}